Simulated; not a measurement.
{"formula": "Ti2Pd3Au6", "space_group": "C2/m", "property": "optical response and colour of a metal", "method": {"name": "r²SCAN", "program": "dft", "known_error": "In our tests on 21 metals, its reflectance near 633 nm missed the measured one by 4 percentage points in the median, but by 19 to 28 in copper, TiN and AuAl₂, and in an earlier test by 38 in VN."}, "notes": ["The spectrum is that of independent particles, without local fields or spin–orbit coupling. The free electrons' damping isn't calculated, but taken as 0.1 eV. The transitions between bands are smeared by 0.1 eV, and their lifetimes, which would smooth peaks and dips, are left out.", "A reflectance is a flat surface's at normal incidence, and the colour is that of its mirror reflection in daylight. They and ε are means over polarisations. The film is free-standing and has that mean ε, and the sunlight is AM1.5G. The sphere is far smaller than the wavelength, and a value for a range is a mean over photon energy. The dip is the lowest clear local minimum from 390 to 750 nm, and its place is only rough.", "r²SCAN puts the filled d bands of Au too high, so any transitions from them begin too low, in a true metal by some tenths of an eV.", "The lowest plasmon is taken as the first energy at which ε₁ rises through zero with an ε₂ under 2, or under 5 if that zero is sharp. The strongest peak of energy loss can lie far higher. Over 8 eV ε₁ often grazes zero, so the plasmon can be many eV wide, and another zero could have counted. Its energy hasn't been tested against measurement."], "structure": {"cell": {"a": 9.106, "b": 3.9, "c": 10.408, "beta": 105}, "sites": [["Ti", "4i", 0.187, 0, 0.2784], ["Pd", "2a", 0, 0, 0], ["Pd", "4i", 0.0961, 0, 0.6414], ["Au", "4i", 0.2761, 0, 0.904], ["Au", "4i", 0.3623, 0, 0.5463], ["Au", "4i", 0.4585, 0, 0.1842]], "relaxed_in": "r²SCAN", "starting_structure": "a guess, made by putting other elements into another crystal's structure, and relaxing or resizing it with learned potentials"}, "values": {"unscreened_plasma_energy_of_free_electrons_eV": 2.96, "least_unscreened_plasma_energy_over_polarisations_eV": 2.59, "polarisation_of_plasmon_and_onset": "in the direction in which the crystal conducts best", "lowest_plasmon_eV": 22.12, "interband_onset_eV": null, "reflectance_percent": {"450 nm": 63, "550 nm": 56, "633 nm": 53, "650 nm": 53}, "permittivity_at_633_nm": {"ε1": 11, "ε2": 25}, "dip_in_reflectance": {"wavelength_nm": 670, "reflectance_percent": 52}, "interband_ε2": {"0.5 eV": 63, "0.75 eV": 45, "1 eV": 32, "1.25 eV": 29, "1.5 eV": 26, "2 eV": 26, "3 eV": 22, "5 eV": 6.6}, "colour_CIELAB": {"L*": 80, "a*": 0, "b*": -6, "C*": 6}, "sunlight_absorbed_by_an_opaque_piece_percent": 42, "daylight_through_a_10_nm_film_percent": 15, "width_of_hyperbolic_range_eV": 0.0, "absorption_of_a_small_sphere_in_water_um2_per_um3": {"400 to 700 nm": 8.7, "700 to 1350 nm": 4.4}, "mean_interband_ε2_from_800_to_2500_nm": 37}, "ground_state": {"method": "r²SCAN", "program": "dft", "energy_above_hull_meV_per_atom": 0, "magnetic_order": "none"}, "notes_on_the_results": {"notes": ["The free electrons' plasma energy is 2.96 eV (3.2 at 30° from a, 3.0 along b and 2.6 at 15° from c). The plasmon is given for light polarised in the direction in which the crystal conducts best. That polarisation's ε₁ first rises through zero at 0.69 eV, but with an ε₂ of 45 that is too damped to count as a plasmon. The lowest zero that is sharp, or has little loss, is the plasmon at 22.12 eV.", "Up to 8 eV, the mean ε₂ of the transitions between bands has a local peak of 33 at 2.6 eV. For light polarised in the direction in which the crystal conducts best, the ε₂ of the transitions between bands is already over 1 at 0.3 eV, the lowest energy that is looked at, so no onset is given. A clear window, in which it stays under 1 just above the plasmon, is looked for only where the plasmon lies under 5 eV.", "At 633 nm, depending on the polarisation, the reflectance runs from 52 to 55%, a contrast of 3 points.", "The absorption of a small sphere of it in water has no strong, clear peak between 0.5 and 5 eV, but rises to 77 μm² per μm³ by 5 eV. The sphere's plasmon needs ε₁ near −3.5 and a small ε₂.", "From 0.32 eV to 0.95 eV, ε₁ is negative for one polarisation and positive for another, and that is the widest of several such stretches. But to count as hyperbolic it has to be larger in size than ε₂ in both, and no such range is 0.05 eV wide. Within that stretch it comes nearest at 0.47 eV, where ε is −21 + 64i at 38° from a and 19 + 73i at 23° from c."]}, "run_times": {"this_property": ["r²SCAN single point with independent-particle optics (11 atoms, 384 k-points, 192-point k-mesh for the optics, 176 bands, k·p interpolation between the k-points): 53 s on 16 vCPUs (AMD EPYC)."]}}